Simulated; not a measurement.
{"formula": "Al4(P2S6)3", "space_group": "C2", "property": "Bader charges", "method": {"name": "r²SCAN+rVV10, with Bader's analysis of the density", "program": "our DFT code", "known_error": "In our tests on over 100 crystals, our DFT code's and VASP's mean charges of an element differed by 0.01 e in the median, and by about 0.3 e at most, in perchlorates, where our DFT code's match a calculation with all the electrons."}, "notes": ["Sites are numbered by element in the order of the structure's list, and are given only where an element's atoms differ by 0.05 e or more.", "A Bader charge is not an oxidation state: in a salt it's usually smaller, and in an alloy it also counts how the atoms share the space.", "Our own script averages the atoms' charges, and gives any maximum of the density on a bond between two like atoms of a non-metal or metalloid to those atoms.", "The remaining notes are on the crystal's structure and ground state.", "The gap in r²SCAN+rVV10 is typically 20 to 30% too narrow, by our tests."], "values": {"mean_charges_e": {"Al": 2.33, "P": 1.3, "S": -0.95}, "charges_of_unlike_sites_e": {"S1": -0.91, "S2": -0.91, "S3": -1.02, "S4": -1.01, "S5": -0.91, "S6": -1.02, "S7": -0.91, "S8": -0.93, "S9": -0.91}, "mean_basin_volumes_Å3": {"Al": 5.0, "P": 10.7, "S": 27.2}}, "structure": {"cell": {"a": 17.579, "b": 10.151, "c": 6.72, "beta": 106.94}, "sites": [["Al", "2a", 0, 0, 0], ["Al", "2a", 0, 0.349, 0], ["Al", "4c", 0.1741, 0.5222, 0.0011], ["P", "4c", 0.015, 0.6827, 0.1686], ["P", "4c", 0.1462, 0.1757, 0.8326], ["P", "4c", 0.1881, 0.1874, 0.1693], ["S", "4c", 0.08, 0.8466, 0.2535], ["S", "4c", 0.0773, 0.0158, 0.7556], ["S", "4c", 0.0784, 0.1773, 0.2327], ["S", "4c", 0.0853, 0.5127, 0.2326], ["S", "4c", 0.087, 0.6712, 0.7556], ["S", "4c", 0.0859, 0.3555, 0.7675], ["S", "4c", 0.246, 0.3584, 0.2469], ["S", "4c", 0.2467, 0.1782, 0.7478], ["S", "4c", 0.2485, 0.5214, 0.7484]], "relaxed_in": "r²SCAN+rVV10", "starting_structure": "a calculated one from the Materials Project"}, "ground_state": {"method": "r²SCAN+rVV10", "program": "our DFT code", "energy_above_hull_meV_per_atom": 0, "magnetic_order": "none"}, "run_times": {"this_property": ["Our DFT code, r²SCAN+rVV10 single point with Bader charges (28 atoms, 60 k-points): 19 s on 16 vCPUs (AMD EPYC)."]}}